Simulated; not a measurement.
{"formula": "TbPd2Ga", "space_group": "Pnma", "property": "Bader charges", "method": {"name": "r²SCAN, with Bader's analysis of the density", "program": "our DFT code", "known_error": "In our tests on ten compounds of lanthanides with 4f in the core, our DFT code's charge on the lanthanide was 0.03 to 0.08 e higher than VASP's, and no other element's differed by more."}, "notes": ["A Bader charge is not an oxidation state: in a salt it's usually smaller, and in an alloy it also counts how the atoms share the space.", "Our own script averages the atoms' charges, and gives any maximum of the density on a bond between two like atoms of a non-metal or metalloid to those atoms.", "Electrons between the atoms, as in an electride, count as an atom's unless the density has a maximum there.", "The remaining notes are on the crystal's structure and ground state.", "Tb is calculated as trivalent, with its 4f electrons held in the core, so their moment and levels are left out. Its PAW file is pslibrary's, regenerated with an added f projector that was set by agreement with VASP."], "values": {"mean_charges_e": {"Tb": 1.63, "Pd": -0.88, "Ga": 0.13}, "mean_basin_volumes_Å3": {"Tb": 16.8, "Pd": 20.8, "Ga": 14.4}}, "structure": {"cell": {"a": 7.351, "b": 7.094, "c": 5.586}, "sites": [["Tb", "4c", 0.0305, 0.25, 0.1457], ["Pd", "8d", 0.1818, 0.0519, 0.5887], ["Ga", "4c", 0.383, 0.25, 0.8559]], "relaxed_in": "r²SCAN", "starting_structure": "a calculated one from the Materials Project"}, "ground_state": {"method": "r²SCAN", "program": "our DFT code", "energy_above_hull_meV_per_atom": 0, "magnetic_order_without_4f_moments": "none"}, "run_times": {"this_property": ["Our DFT code, r²SCAN single point with Bader charges (16 atoms, 300 k-points): 26 s on 16 vCPUs (AMD EPYC)."]}}